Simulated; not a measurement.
{"formula": "LaZnAlGe2", "space_group": "P3m1", "property": "electric field gradients and quadrupole couplings", "method": {"name": "r²SCAN", "program": "dft", "known_error": "In our tests on 74 crystals, 83 quadrupole couplings of various elements lay typically 10% from the measured ones, and within 25% four times in five, though small ones can be far off."}, "notes": ["The gradients are for atoms at rest. Vzz is the tensor's principal value of largest size. A coupling is the size of eQVzz/h, for the isotope's tabulated quadrupole moment Q (Stone, IAEA, INDC(NDS)-0833, 2021). A site's number counts its element's sites in the structure's order."], "caution": "Some of these results are doubtful; see the notes after them.", "structure": {"cell": {"a": 4.25, "c": 7.118}, "sites": [["La", "1a", 0, 0, 0], ["Zn", "1b", "1/3", "2/3", 0.3482], ["Al", "1c", "2/3", "1/3", 0.6163], ["Ge", "1b", "1/3", "2/3", 0.7298], ["Ge", "1c", "2/3", "1/3", 0.2593]], "relaxed_in": "r²SCAN", "starting_structure": "a guess, made by putting other elements into another crystal's structure, and relaxing or resizing it with learned potentials"}, "values": {"sites": {"La": {"Vzz_1e21_V_per_m2": 1.26, "asymmetry": 0.0, "isotope": "139La", "quadrupole_coupling_size_MHz": 6.27, "highest_NQR_line_MHz": 1.34}, "Zn": {"Vzz_1e21_V_per_m2": 2.47, "asymmetry": 0.0, "isotope": "67Zn", "quadrupole_coupling_size_MHz": 7.29, "highest_NQR_line_MHz": 2.19}, "Al": {"Vzz_1e21_V_per_m2": -0.74, "asymmetry": 0.0, "Vzz_axis": "along c (towards a neighbouring Ge)", "isotope": "27Al", "quadrupole_coupling_size_MHz": 2.61, "highest_NQR_line_MHz": 0.782}, "Ge1": {"Vzz_1e21_V_per_m2": -0.08, "asymmetry": 0.0, "isotope": "73Ge", "quadrupole_coupling_size_MHz": 0.368, "highest_NQR_line_MHz": 0.061}, "Ge2": {"Vzz_1e21_V_per_m2": -0.95, "asymmetry": 0.0, "isotope": "73Ge", "quadrupole_coupling_size_MHz": 4.48, "highest_NQR_line_MHz": 0.747}}}, "ground_state": {"method": "r²SCAN", "program": "dft", "energy_above_hull_meV_per_atom": 0, "magnetic_order": "none"}, "notes_on_the_results": {"notes": ["By Löwdin's projections, Al's p orbital along the axis of Vzz holds 0.71 electrons, and the two across it 0.65 each on average. These counts move charge from anions to cations, so they compare only between sites with like neighbours, and to about 0.03 electron. In our tests an imbalance of under 0.2 electron followed the gradient poorly.", "At La, Zn, Ge1 and Ge2, a coarser mesh of k-points may change the gradient by up to a quarter, or by 0.04 × 10²¹ V/m² where it is small."]}, "run_times": {"this_property": ["r²SCAN single point with electric field gradients (5 atoms, 4,356 k-points): 22 s on 16 vCPUs (AMD EPYC).", "r²SCAN single point with electric field gradients (5 atoms, 2,025 k-points): 32 s on 4 vCPUs (AMD EPYC).", "r²SCAN single point (5 atoms, 972 k-points): 26 s on 4 vCPUs (AMD EPYC).", "Together these used 9.7 vCPU-minutes."]}}